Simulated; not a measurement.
{"material": "amorphous Zr₀.₆Si₀.₄O₁.₂₂N₀.₅₂ on 4H-SiC", "family": "amorphous insulators on GaN and silicon carbide", "design": {"channel": "4H-SiC", "host": "Zr", "guest": "Si", "share": 0.4, "nitrogen": 0.3}, "what": "one cell of amorphous Zr₀.₆Si₀.₄O₁.₂₂N₀.₅₂", "formula": "Zr24N20O50Si16", "method": "Quenched from the melt with the learned potential PET-MAD, which also gave the vibrations, and relaxed with its cell in r²SCAN (our DFT code). The gap with vibrations is from one snapshot, so its difference from the gap at rest is noisy. A gap is at Γ. It passes over one filled level for every 20 anions, and up to as many empty ones that are spread over fewer than ten atoms. The optical permittivity is from r²SCAN in VASP.", "check_against_measurements": {"summary": "Barriers for holes were compared with 18 photoemission values from three groups, mostly of simple oxides on GaN. A change of insulator within one group's values was 0.63 eV off, against 1.03 eV for predicting no change, but among the metal oxides alone it was hardly better than predicting no change. Barriers for electrons failed the same check (1.6 eV off, no better than no change), and oxynitrides, the interface's own dipole and the other properties are unchecked.", "properties": {"barrier for holes": {"bar": "missed, with an error in a change of 0.63 eV, where 0.5 was allowed and predicting no change gives 1.03", "least_change_taken_as_resolved": "0.65 eV"}}, "failed": {"barrier for electrons": "an error in a change of 1.63 eV, against a bar of 0.50 and 1.60 for predicting no change"}}, "known_limit": "Against 12 measured cases on GaN and SiC, ten of this method's conduction edges were within about 0.8 eV, as often high as low. MgO's was about 3 eV too low, and that of an oxide of Al and Ti 1.5 eV too high. So a change in the barrier for electrons between insulators was no better than predicting none.", "caveats": ["By our own rule, a cell is partly crystallised if its cations' strongest Bragg peak is over half a perfect crystal's. Glassy ones have 0.15 to 0.4 of it, and some lie between.", "The hybrid's gaps of these glasses can miss those of real films by about 2 eV either way. Silica's is 9.9 eV against a measured 8.9 (Afanas'ev and Stesmans, 2000), and MgO's barriers on GaN are 2.3 eV for holes and 0.1 for electrons, against a measured 1.2 and 2.8 (Supardan and colleagues, 2019)."], "quench_ps": 13.8, "partly_crystallised": false, "density_g_cm3": 4.306, "optical_permittivity_zz": 4.241, "gap_ev": {"r2scan": 3.343, "hse06": 4.234, "dielectric_dependent_pbe0": 4.871, "dielectric_dependent_pbe0_with_vibrations": 4.602}, "cations": {"Si": {"anions_around": 4.0, "median_bond_angstrom": 1.666}, "Zr": {"anions_around": 6.458, "median_bond_angstrom": 2.157}}, "largest_force_left_ev_angstrom": 0.041, "structure_from_learned_potential": {"lattice_angstrom": [[11.297, 0.0, 0.0], [0.0, 11.297, 0.0], [0.0, 0.0, 11.297]], "sites_fractional": [["Si", 0.2868, 0.547, 0.8133], ["O", 0.3175, 0.1892, 0.9269], ["O", 0.2489, 0.337, 0.4489], ["Zr", 0.9311, 0.9008, 0.6609], ["N", 0.232, 0.5005, 0.1074], ["Zr", 0.155, 0.1103, 0.6559], ["O", 0.6646, 0.3961, 0.4714], ["O", 0.74, 0.8421, 0.957], ["Zr", 0.4874, 0.7274, 0.6533], ["O", 0.5939, 0.2703, 0.167], ["O", 0.4826, 0.4899, 0.0672], ["O", 0.8047, 0.6791, 0.1355], ["O", 0.6922, 0.5592, 0.9639], ["Zr", 0.6119, 0.3353, 0.6488], ["N", 0.2818, 0.0109, 0.7421], ["Zr", 0.0413, 0.8971, 0.3852], ["O", 0.0884, 0.6629, 0.9972], ["Zr", 0.4221, 0.0707, 0.8479], ["O", 0.5333, 0.703, 0.0392], ["O", 0.1523, 0.8604, 0.8915], ["Zr", 0.4322, 0.8297, 0.0744], ["O", 0.3794, 0.1524, 0.5091], ["O", 0.9868, 0.4851, 0.5827], ["Zr", 0.7645, 0.7304, 0.5127], ["O", 0.6875, 0.2354, 0.8065], ["Zr", 0.9786, 0.2509, 0.3697], ["N", 0.3426, 0.4214, 0.8936], ["Si", 0.9552, 0.1335, 0.8849], ["O", 0.5384, 0.8571, 0.5092], ["Zr", 0.8885, 0.2136, 0.6379], ["N", 0.1902, 0.7449, 0.3713], ["N", 0.1681, 0.9483, 0.2503], ["Zr", 0.1475, 0.3996, 0.5984], ["Zr", 0.645, 0.6142, 0.1535], ["Zr", 0.5328, 0.5377, 0.4273], ["N", 0.9671, 0.728, 0.5596], ["Si", 0.7547, 0.435, 0.3644], ["Si", 0.3275, 0.2872, 0.8191], ["O", 0.5332, 0.984, 0.712], ["O", 0.834, 0.1745, 0.4641], ["N", 0.8215, 0.3291, 0.2817], ["O", 0.8263, 0.0633, 0.9111], ["Si", 0.3523, 0.4308, 0.0484], ["N", 0.9596, 0.7516, 0.2997], ["N", 0.5794, 0.6989, 0.3114], ["Zr", 0.7775, 0.3927, 0.8677], ["Si", 0.2537, 0.828, 0.2626], ["O", 0.5777, 0.7069, 0.8099], ["O", 0.3559, 0.3128, 0.1358], ["O", 0.6461, 0.4834, 0.2764], ["Si", 0.4978, 0.9992, 0.2639], ["Si", 0.4626, 0.2479, 0.2113], ["O", 0.8384, 0.9071, 0.4574], ["Si", 0.8861, 0.7898, 0.1771], ["O", 0.6109, 0.4412, 0.795], ["N", 0.6174, 0.6241, 0.5589], ["Si", 0.382, 0.2907, 0.4705], ["N", 0.9714, 0.0709, 0.304], ["N", 0.4034, 0.8778, 0.2978], ["N", 0.0143, 0.0739, 0.7589], ["N", 0.0432, 0.2448, 0.5463], ["Zr", 0.7219, 0.9894, 0.0471], ["Zr", 0.2113, 0.4066, 0.2705], ["O", 0.1313, 0.2417, 0.2469], ["O", 0.4082, 0.5705, 0.7361], ["O", 0.307, 0.641, 0.9289], ["O", 0.4188, 0.111, 0.2148], ["O", 0.9206, 0.2681, 0.8386], ["Zr", 0.9979, 0.6065, 0.7068], ["Si", 0.2206, 0.639, 0.0512], ["N", 0.1568, 0.5348, 0.7489], ["O", 0.3341, 0.5323, 0.3373], ["O", 0.8302, 0.5534, 0.407], ["O", 0.4536, 0.3863, 0.5504], ["O", 0.4456, 0.3064, 0.341], ["Zr", 0.7573, 0.7121, 0.8435], ["O", 0.7659, 0.1285, 0.1657], ["Si", 0.0406, 0.7896, 0.9475], ["Si", 0.4855, 0.782, 0.392], ["O", 0.7987, 0.9057, 0.2], ["Si", 0.2724, 0.8799, 0.8114], ["N", 0.404, 0.6859, 0.4814], ["Si", 0.2762, 0.6349, 0.4264], ["O", 0.7918, 0.3602, 0.6643], ["O", 0.0715, 0.9634, 0.5527], ["N", 0.2217, 0.2794, 0.7148], ["O", 0.7734, 0.3342, 0.0376], ["Zr", 0.7864, 0.0407, 0.3503], ["O", 0.3723, 0.9025, 0.9238], ["O", 0.1815, 0.5645, 0.5064], ["Zr", 0.0898, 0.0865, 0.171], ["O", 0.8163, 0.0408, 0.6601], ["O", 0.5871, 0.0453, 0.9344], ["O", 0.4538, 0.237, 0.7594], ["N", 0.5955, 0.0387, 0.3668], ["Zr", 0.5216, 0.5567, 0.8973], ["O", 0.862, 0.5528, 0.8118], ["N", 0.2768, 0.7522, 0.1333], ["Si", 0.7419, 0.2724, 0.1626], ["O", 0.3218, 0.7808, 0.7238], ["O", 0.6292, 0.1616, 0.6004], ["Zr", 0.0094, 0.6136, 0.4185], ["O", 0.0557, 0.4429, 0.3362], ["O", 0.0291, 0.1202, 0.0065], ["N", 0.7696, 0.796, 0.6791], ["Zr", 0.5186, 0.0443, 0.5373], ["O", 0.957, 0.7754, 0.8276], ["O", 0.5585, 0.9465, 0.1418], ["Zr", 0.6845, 0.0677, 0.776], ["O", 0.9697, 0.8433, 0.0617]]}, "structure_after_r2scan": {"lattice_angstrom": [[11.497, -0.165, 0.03], [-0.165, 11.378, 0.072], [0.03, 0.072, 10.964]], "sites_fractional": [["Si", 0.2853, 0.546, 0.8113], ["O", 0.3233, 0.1935, 0.9357], ["O", 0.2502, 0.3354, 0.4548], ["Zr", 0.9377, 0.8983, 0.6707], ["N", 0.2317, 0.4987, 0.1055], ["Zr", 0.1573, 0.1087, 0.6649], ["O", 0.6606, 0.3979, 0.4728], ["O", 0.7266, 0.8803, 0.9065], ["Zr", 0.4819, 0.7341, 0.6485], ["O", 0.5934, 0.284, 0.1676], ["O", 0.4817, 0.5007, 0.0652], ["O", 0.7939, 0.7013, 0.1029], ["O", 0.6912, 0.5531, 0.9571], ["Zr", 0.6168, 0.3174, 0.6451], ["N", 0.284, 0.0167, 0.7532], ["Zr", 0.0311, 0.8907, 0.3931], ["O", 0.0844, 0.6646, 0.0085], ["Zr", 0.4262, 0.0756, 0.8657], ["O", 0.5432, 0.7072, 0.0063], ["O", 0.1609, 0.8591, 0.9], ["Zr", 0.443, 0.8101, 0.0915], ["O", 0.3738, 0.1522, 0.5158], ["O", 0.9876, 0.4938, 0.5841], ["Zr", 0.7824, 0.7213, 0.502], ["O", 0.7054, 0.217, 0.7911], ["Zr", 0.9723, 0.2507, 0.3718], ["N", 0.3491, 0.4234, 0.8902], ["Si", 0.9585, 0.1405, 0.8934], ["O", 0.5243, 0.8578, 0.5036], ["Zr", 0.883, 0.2056, 0.6481], ["N", 0.1851, 0.7287, 0.3631], ["N", 0.1577, 0.9411, 0.2571], ["Zr", 0.1417, 0.3973, 0.6023], ["Zr", 0.637, 0.6159, 0.1368], ["Zr", 0.5276, 0.5327, 0.425], ["N", 0.9899, 0.7353, 0.555], ["Si", 0.7543, 0.4406, 0.3669], ["Si", 0.3332, 0.2866, 0.8191], ["O", 0.5305, 0.9721, 0.7195], ["O", 0.8294, 0.1718, 0.4664], ["N", 0.8173, 0.3363, 0.2834], ["O", 0.8315, 0.0778, 0.9295], ["Si", 0.3535, 0.4366, 0.0492], ["N", 0.941, 0.748, 0.3035], ["N", 0.5466, 0.7114, 0.2674], ["Zr", 0.7837, 0.3904, 0.8609], ["Si", 0.2456, 0.8268, 0.2611], ["O", 0.5948, 0.6889, 0.7826], ["O", 0.3594, 0.3206, 0.1403], ["O", 0.6524, 0.5012, 0.28], ["Si", 0.4913, 0.0034, 0.2614], ["Si", 0.4642, 0.2536, 0.213], ["O", 0.8361, 0.9022, 0.4604], ["Si", 0.8793, 0.7946, 0.1744], ["O", 0.6134, 0.4237, 0.7928], ["N", 0.6196, 0.6406, 0.5282], ["Si", 0.3798, 0.2906, 0.4791], ["N", 0.964, 0.0682, 0.3063], ["N", 0.3919, 0.8846, 0.2979], ["N", 0.0124, 0.0724, 0.767], ["N", 0.035, 0.2468, 0.5516], ["Zr", 0.7188, 0.997, 0.0502], ["Zr", 0.2075, 0.402, 0.2725], ["O", 0.1305, 0.2379, 0.2567], ["O", 0.4036, 0.5757, 0.728], ["O", 0.2997, 0.6412, 0.925], ["O", 0.4215, 0.1166, 0.2082], ["O", 0.9291, 0.2727, 0.8372], ["Zr", 0.0015, 0.6102, 0.7117], ["Si", 0.2178, 0.6378, 0.0512], ["N", 0.1543, 0.5297, 0.7531], ["O", 0.3358, 0.5249, 0.3342], ["O", 0.8357, 0.552, 0.4138], ["O", 0.456, 0.3853, 0.5578], ["O", 0.4494, 0.3052, 0.3482], ["Zr", 0.7605, 0.7128, 0.8527], ["O", 0.7536, 0.1323, 0.1753], ["Si", 0.0468, 0.7926, 0.9567], ["Si", 0.4761, 0.7822, 0.3813], ["O", 0.7938, 0.9078, 0.1991], ["Si", 0.2825, 0.8839, 0.8231], ["N", 0.4016, 0.6821, 0.4759], ["Si", 0.2766, 0.6269, 0.4205], ["O", 0.796, 0.3581, 0.6585], ["O", 0.073, 0.9669, 0.5581], ["N", 0.2261, 0.2789, 0.7154], ["O", 0.7756, 0.3302, 0.0341], ["Zr", 0.7785, 0.0382, 0.3572], ["O", 0.38, 0.9042, 0.9374], ["O", 0.1855, 0.5557, 0.5069], ["Zr", 0.089, 0.0844, 0.1785], ["O", 0.8171, 0.0253, 0.6645], ["O", 0.5891, 0.0671, 0.9437], ["O", 0.4568, 0.2344, 0.7606], ["N", 0.5894, 0.038, 0.3678], ["Zr", 0.5263, 0.5472, 0.88], ["O", 0.8687, 0.5512, 0.8197], ["N", 0.2764, 0.7508, 0.132], ["Si", 0.7383, 0.2761, 0.1655], ["O", 0.3315, 0.7907, 0.728], ["O", 0.626, 0.1467, 0.5936], ["Zr", 0.0181, 0.6119, 0.4197], ["O", 0.055, 0.4382, 0.3388], ["O", 0.0377, 0.1345, 0.0128], ["N", 0.797, 0.7665, 0.6779], ["Zr", 0.5047, 0.039, 0.5407], ["O", 0.9633, 0.7786, 0.8363], ["O", 0.5542, 0.9483, 0.1401], ["Zr", 0.6851, 0.0443, 0.7809], ["O", 0.973, 0.8521, 0.0663]]}, "run_times": ["r²SCAN and HSE06 on the channel's crystal in our DFT code (8 atoms): 8 s on 16 vCPUs (Intel Xeon).", "melt, quench and vibrations of the glass with PET-MAD, 6 runs (110 atoms): 3,071 to 3,466 s each on 4 vCPUs (AMD EPYC).", "r²SCAN relaxation of the glass in our DFT code, 6 runs (110 atoms): 198 to 617 s each on 16 vCPUs (AMD EPYC, Intel Xeon).", "levels of the glass in our DFT code, once with HSE06 and twice with dielectric-dependent PBE0, 6 runs (110 atoms): 205 to 353 s each on 16 vCPUs (AMD EPYC, Intel Xeon).", "melt and quench of the insulator on the channel with PET-MAD, 10 runs (288 atoms): 1,504 to 2,338 s each on 16 vCPUs (AMD EPYC).", "r²SCAN relaxation of the stack in our DFT code, 10 runs (384 atoms): 191 to 587 s each on 16 vCPUs (AMD EPYC)."]}